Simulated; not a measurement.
{"formula": "Yb2Ge", "space_group": "Pnma", "property": "band gap", "method": {"name": "HSE06, without phonons or spin–orbit coupling, but for the values that name the coupling", "program": "dft", "known_error": "In our tests on two compounds of divalent ytterbium, HSE06's gap without spin–orbit coupling was 0.3 and 0.85 eV narrower than the measured one."}, "notes": ["The change that spin–orbit coupling makes to the gap is from HSE06 made self-consistent with it.", "HSE06 puts ytterbium's filled 4f levels too high, so a gap that starts from them is too narrow, and far too narrow with the coupling.", "The remaining notes are on the crystal's structure and ground state.", "r²SCAN binds trivalent Yb too weakly, by about 0.6 eV for each Yb atom beyond its usual error, and divalent YbCl₂ by 0.4, in our tests against measurement. It also puts Yb's filled 4f levels too high, which narrows the gap of a compound of divalent Yb or closes it."], "caution": "Some of these results are doubtful; see the notes after them.", "values": {"band_gap_eV": 0.1, "gap_type": "direct", "valence_top_at": "Γ", "conduction_bottom_at": "Γ", "least_direct_gap_eV": 0.1, "band_gap_with_spin_orbit_eV": 0.0}, "structure": {"cell": {"a": 7.314, "b": 4.703, "c": 8.976}, "sites": [["Yb", "4c", 0.0246, 0.25, 0.1816], ["Yb", "4c", 0.1543, 0.25, 0.5725], ["Ge", "4c", 0.2463, 0.25, 0.8907]], "relaxed_in": "r²SCAN", "starting_structure": "a measured one from the Crystallography Open Database"}, "ground_state": {"method": "r²SCAN", "program": "dft", "energy_above_hull_meV_per_atom": 0, "band_gap_eV": 0.0, "band_gap_with_spin_orbit_eV": 0.0, "magnetic_order": "none"}, "notes_on_the_results": {"notes": ["With the coupling, the bands touch or nearly do, so any gap is under 0.05 eV.", "The real crystal may still have a narrow gap.", "The remaining notes are on the crystal's structure and ground state.", "Its volume ends 6% smaller than in the measured structure from which it began, which is beyond the usual error.", "Learned potentials relaxed some other structures of this formula and put them higher, and DFT didn't calculate them, so one may still be lower.", "Spin–orbit coupling takes the ground state's density of states at the Fermi level from 0.42 to 3.97 per eV per atom. So large a change may come from a sharp peak, and is then unreliable."]}, "run_times": {"this_property": ["HSE06 single point with band energies, 14 runs (12 atoms): from 2.3 min (18 k-points, bands at 5 k-points) to 8.3 min (54 k-points, bands at 12 k-points) on 16 vCPUs (AMD EPYC), summing to 67 min.", "r²SCAN+SOC single point with band energies (12 atoms, 90 k-points, with a search for the band edges over many further k-points): 48 s on 16 vCPUs (AMD EPYC).", "HSE06+SOC single point with band energies (12 atoms, 45 k-points, bands at 3 k-points): 30 min on 16 vCPUs (AMD EPYC).", "Together these used 26 vCPU-hours."]}}